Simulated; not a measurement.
{"formula": "CdS", "space_group": "P6_3mc", "property": "second-order optical susceptibility", "method": {"name": "r²SCAN perturbation theory to third order, for the electrons at low frequency with the ions held, on the structure from r²SCAN+rVV10", "program": "The DFT code, with our own scripts for the figures over directions", "known_error": "In our tests on 17 crystals with gaps over 1.5 eV in r²SCAN, a main entry was typically 15% from the one measured with infrared light and at worst 3 times it, in NaNO₂, and small entries were far rougher."}, "notes": ["The response has local fields but no excitons, and keeps r²SCAN's own gap, which is about 1.6 eV on its k-mesh, though a mesh can miss the band edges.", "d is half of χ⁽²⁾, in Voigt's notation with x along a and z along c. Symmetry, and Kleinman's at low frequency, gives the entries that aren't listed, and all change sign in the inverted crystal.", "A powder's d is Kurtz and Perry's root mean square over orientations, which ignores phase matching. The largest d is a size, without its sign.", "The remaining notes are on the crystal's structure and ground state.", "A crystal with this formula and space group has been made, but this one began from another, predicted structure, and needn't have the same arrangement of atoms.", "The gap in r²SCAN+rVV10 is typically 20 to 30% too narrow, by our tests."], "structure": {"cell": {"a": 4.139, "c": 20.245}, "sites": [["Cd", "2a", 0, 0, 0], ["Cd", "2b", "1/3", "2/3", 0.1665], ["Cd", "2b", "1/3", "2/3", 0.8332], ["S", "2a", 0, 0, 0.1252], ["S", "2b", "1/3", "2/3", 0.2917], ["S", "2b", "1/3", "2/3", 0.9584]], "relaxed_in": "r²SCAN+rVV10", "starting_structure": "a calculated one from the Alexandria database"}, "values": {"powder_d_pm_per_V": 8.61, "largest_d_with_pump_and_harmonic_polarised_alike_pm_per_V": 15.4, "light_polarised_for_that_d": "along c", "d_pm_per_V": {"d33": 15.4, "d31": -8.02}, "refractive_indices_for_light_polarised": {"across c": 2.335, "along c": 2.338}, "miller_ratio_pm_per_V": 0.097}, "measured": ["Measured on CdS (greenockite, P63mc): refractive index 2.506 (at 589 nm, in the basal plane).", "Measured on CdS (greenockite, P63mc): refractive index 2.529 (at 589 nm, along c).", "Measured on CdS (hexagonal, P63mc): refractive index 2.507 (single crystal, at 589 nm, in the basal plane, 298 K).", "Measured on CdS (phase not stated): refractive index 2.51 (single crystal, at 619.9 nm, along c, uniaxial (hexagonal) crystal).", "Measured on CdS (hexagonal, P63mc): refractive index 2.506 (at 589 nm, in the basal plane, 298 K).", "Measured on CdS (hexagonal, P63mc): refractive index 2.529 (at 589 nm, along c, 298 K)."], "ground_state": {"method": "r²SCAN+rVV10", "program": "dft", "energy_above_hull_meV_per_atom": 0, "magnetic_order": "none"}, "notes_on_the_results": {"notes": ["Miller's ratio is the powder's d over the cube of the mean linear susceptibility. The run bounds its own numerical error at 0.02 pm/V in an entry of d."]}, "run_times": {"this_property": ["r²SCAN DFPT Raman tensors and χ⁽²⁾ with their ground state (12 atoms, 72 k-points, 432-point k-mesh for the density and further k-points of its own for the field's response): 5.5 min on 16 vCPUs (AMD EPYC)."]}}